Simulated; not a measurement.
{"formula": "CrRhPt4", "space_group": "Fddd", "property": "altermagnetism and spin splitting", "method": {"name": "r²SCAN", "program": "dft", "known_error": "Its classing of a given order agreed with a second analysis for all 137 antiferromagnets in our tests, so it is as sure as the calculated order and structure."}, "notes": ["The values leave out spin–orbit coupling.", "The remaining notes are on the crystal's structure and ground state.", "r²SCAN puts the magnetic metals Cr, Fe and Co too low in energy beside many of their compounds, so one that has been made can seem unstable, most of all where that element is among its competing phases.", "r²SCAN can give a metal moments that are too large, or that the real one lacks, and can choose the wrong order."], "caution": "The crystal's structure or ground state is in some doubt; see the notes after the results.", "values": {"is_altermagnet": false, "largest_spin_moment_within_a_sphere_μB": 3.02}, "structure": {"origin_choice": 2, "cell": {"a": 5.477, "b": 7.756, "c": 16.647}, "sites": [["Cr", "8a", 0.125, 0.125, 0.125], ["Rh", "8b", 0.125, 0.125, 0.625], ["Pt", "16g", 0.125, 0.125, 0.2943], ["Pt", "16g", 0.125, 0.125, 0.4582]], "relaxed_in": "r²SCAN", "starting_structure": "a calculated one from the Alexandria database"}, "ground_state": {"method": "r²SCAN", "program": "dft", "energy_above_hull_meV_per_atom": 25, "magnetic_order": "antiferromagnetic"}, "notes_on_the_results": {"notes": ["In the calculated order, spins are opposed in all of the Cr–Cr pairs at 4.75 Å and in half at 4.79 Å. The real crystal's pattern can be another.", "It isn't an altermagnet, since a translation takes one spin's atoms to the other's, which makes the two spins' bands the same at every k-point. None of the orders that were searched is one.", "The remaining notes are on the crystal's structure and ground state.", "In its magnetic order, a distortion shifts atoms by up to 0.01 Å, which is averaged out in the structure that is given."]}}